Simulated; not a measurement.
{"formula": "CuMgInF6", "space_group": "P4_2nm", "property": "relaxed structure and formation energy", "method": {"name": "r²SCAN", "program": "dft", "known_error": "On oxides and halides in our tests, it missed measured formation enthalpies by 0.07 eV per atom and volumes by 1% on average. Its competing phases and elements may have used any of our builds. Put on one zero, their energies agreed within 0.13 meV per atom in nine of ten, but about one magnetic run in fifty ended in another state."}, "notes": ["A learned potential took the relaxation's first steps, and DFT finished it. No distortion of lower symmetry was looked for, except any that an order of spins or orbitals brings, so the crystal may be unstable against one.", "The hull is built from a list of measured and predicted phases of these elements, in the same method. Most of those were relaxed by a learned potential and then loosely by DFT, which in a few left the potential's cell as it was.", "In our tests the cohesive energies of 22 transition metals missed by 0.4 eV per atom on average, and a compound carries its elements' errors in proportion.", "A label such as F1 counts that element's sites, in the structure's order.", "Our list of phases has no other structure of this formula, so none was compared.", "r²SCAN puts Cu's and Ag's filled d levels too high, so such a compound's gap is typically 1 to 2 eV too narrow, and can close."], "caution": "Some of these results are doubtful; see the notes after them.", "values": {"formation_energy_eV_per_atom": -2.723, "energy_above_hull_meV_per_atom": 108, "cohesive_energy_eV_per_atom": 4.2, "band_gap_eV": 0.0, "states_at_fermi_level_per_eV_per_atom": 0.1, "unenhanced_sommerfeld_coefficient_mJ_per_K2_per_mol_of_atoms": 0.24, "density_g_per_cm3": 4.61, "volume_Å3_per_atom": 12.68, "magnetic_order": "none", "dimensions_of_bonding": 3, "is_polar": true, "nearest_neighbours_Å": {"Mg–F": 1.97, "In–F": 2.08, "Cu–F": 2.14}, "neighbours": {"Cu": "6 F (2 at 2.14, 2 at 2.24 and 2 at 2.26 Å) [CuF₆ octahedron, angles 75 to 103°]", "Mg": "6 F (2 at 1.97, 2 at 1.99 and 2 at 2.03 Å) [MgF₆ octahedron, angles 78 to 98°]", "In": "6 F (2 at 2.08, 2 at 2.09 and 2 at 2.11 Å) [InF₆ octahedron, angles 75 to 98°]", "F1": "1 Mg at 2.03 Å, 1 In at 2.11 Å and 1 Cu at 2.14 Å", "F2": "1 Mg at 1.99 Å, 1 In at 2.08 Å and 1 Cu at 2.24 Å", "F3": "1 Mg at 1.97 Å, 1 In at 2.09 Å and 1 Cu at 2.26 Å"}, "shortest_distances_of_other_pairs_Å": {"Cu–In": 3.22, "Cu–Mg": 3.24, "Mg–In": 3.26}, "lowest_mixture_of_other_formulas": [{"formula": "InF3", "space_group": "R-3c", "share_of_atoms": 0.444, "formation_energy_eV_per_atom": -2.804, "structure_is_from": "the Materials Project"}, {"formula": "MgF2", "space_group": "P4_2/mnm", "share_of_atoms": 0.333, "formation_energy_eV_per_atom": -3.835, "structure_is_from": "the Materials Project"}, {"formula": "CuF2", "space_group": "P2_1/c", "share_of_atoms": 0.167, "formation_energy_eV_per_atom": -1.833, "structure_is_from": "the Materials Project"}, {"formula": "Cu", "share_of_atoms": 0.056}], "energy_above_that_mixture_meV_per_atom": 108}, "structure": {"cell": {"a": 4.847, "c": 9.716}, "sites": [["Cu", "2a", 0, 0, 0], ["Mg", "2a", 0, 0, 0.3332], ["In", "2a", 0, 0, 0.6682], ["F", "4c", 0.1872, 0.1872, 0.4952], ["F", "4c", 0.198, 0.198, 0.1833], ["F", "4c", 0.2124, 0.2124, 0.8224]], "relaxed_in": "r²SCAN", "before_relaxation": {"source": "a calculated one from the Alexandria database", "space_group": "P4_2nm", "cell": {"a": 4.918, "c": 9.874}, "sites": [["Cu", "2a", 0, 0, 0], ["Mg", "2a", 0, 0, 0.3333], ["In", "2a", 0, 0, 0.6683], ["F", "4c", 0.1878, 0.1878, 0.4948], ["F", "4c", 0.1967, 0.1967, 0.1825], ["F", "4c", 0.2117, 0.2117, 0.8239]]}}, "notes_on_the_results": {"notes": ["The states at the Fermi level are averaged over about 0.1 eV. Its bands overlap so little that this average may be what gives it most of them, so they and the Sommerfeld coefficient are only rough.", "Through its 6 F, Cu shares edges with 1 Mg and 1 In, and corners with 4 Mg and 4 In. Through its 6 F, Mg shares edges with 1 Cu and 1 In, and corners with 4 Cu and 4 In. Through its 6 F, In shares edges with 1 Cu and 1 Mg, and corners with 4 Cu and 4 Mg.", "The formation energy is relative to fcc Cu, hcp Mg, tetragonal In and F₂ molecules.", "No lower state came from starting with parallel spins.", "It has no gap, as the valence and conduction bands overlap, by at least 0.03 eV."]}, "run_times": {"relaxation_and_ground_state": ["The learned potential PET-MAD, first guess at the structure, which DFT may not use (18 atoms): 12 s on 4 vCPUs (AMD EPYC).", "r²SCAN single point, 5 runs (18 atoms): from 8 s (72 k-points, light settings) to 29 s (384 k-points) on 4 vCPUs (AMD EPYC), summing to 93 s.", "r²SCAN relaxation (18 atoms, 192 k-points, 5 steps): 13 s on 16 vCPUs (AMD EPYC).", "r²SCAN single point with band energies, 2 runs (18 atoms, 192 k-points): 15 s (bands at 121 k-points) and 25 s (bands at 325 k-points) on 16 vCPUs (AMD EPYC).", "r²SCAN single point with band energies (18 atoms, 192 k-points, bands at 13 k-points): 23 s on 4 vCPUs (AMD EPYC).", "Together these used 23 vCPU-minutes."]}}